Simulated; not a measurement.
{"formula": "Cs2NaHoCl6", "space_group": "Fm-3m", "property": "orbital make-up of the electronic states", "method": {"name": "r²SCAN+rVV10, with Löwdin's projections of the states", "program": "our DFT code", "known_error": "In our tests on 61 crystals, our DFT code and VASP agreed within 0.05 eV on a centre and 1 point on a share nine times in ten, but another choice of orbitals often changes a share by 10 to 60% of itself, and typically moves a centre by 0.1 eV, or by 0.3 for an early metal's d and 0.7 for a metal's p."}, "notes": ["Our DFT code projects the states on free atoms' orbitals, made orthogonal by Löwdin's method, and our own script averages over energy, so counts and shares are approximate.", "A shell's centre is the mean energy of the middle 80% of its filled states, over all its element's atoms, and its marks are the means around their 10% and 90% points. Its count includes its share of the bonds, so a formally empty shell has one too.", "Energies are from the valence-band top, and states are counted down to −17 eV. A shell may have gaps between its marks, so its centre is a mean and needn't be a level. Weight in a distant band can pull a mark far out, and the centre too.", "The shares of the highest filled and the lowest empty state are means over any states that are degenerate with them. Those within 0.3 eV can differ, since a flatter band nearby can outweigh that state.", "The rest of the states lies in shells that aren't named, such as most elements' outer s, or in no orbital, as between the atoms. Most metals' empty p shells aren't projected on, so their neighbours' counts and shares take in part of that weight.", "The empty d shell of Cs isn't projected on, so the other atoms' shares take in part of that weight.", "The d shell of Ho is wide enough to take in part of the neighbours' states, so its weight in the filled states can be too high.", "These states are calculated without spin–orbit coupling, which would split Cs 5p.", "The remaining notes are on the crystal's structure and ground state.", "Ho is calculated as trivalent, with its 4f electrons held in the core, so their moment and levels are left out. Its PAW file is pslibrary's, regenerated with an added f projector that was set by agreement with VASP.", "The gap in r²SCAN+rVV10 is usually too narrow, but the 4f levels that are left out, above all Pr's and Tb's, can really lie inside a wide gap, and make the real one narrower still."], "values": {"filled_shells": {"Cs 5p": {"electrons_per_atom": 6.0, "centre_eV": -5.8, "lower_mark_eV": -5.9, "upper_mark_eV": -5.7}, "Ho 5d": {"electrons_per_atom": 1.7, "centre_eV": null, "lower_mark_eV": null, "upper_mark_eV": -1.2}, "Cl 3p": {"electrons_per_atom": 5.6, "centre_eV": -1.0, "lower_mark_eV": -2.0, "upper_mark_eV": -0.3}}, "shares_within_0.3_eV_of_the_valence_band_top_percent": {"Cl 3p": 99, "the rest": 1}, "shares_within_0.3_eV_of_the_conduction_band_bottom_percent": {"Ho 5d": 75, "Cl 3p": 10, "the rest": 15}, "shares_of_the_highest_filled_state_percent": {"Cl 3p": 100}, "shares_of_the_lowest_empty_state_percent": {"Ho 5d": 71, "Cl 3p": 10, "the rest": 19}}, "structure": {"cell": {"a": 10.611}, "sites": [["Cs", "8c", 0.25, 0.25, 0.25], ["Na", "4a", 0, 0, 0], ["Ho", "4b", 0.5, 0.5, 0.5], ["Cl", "24e", 0.2548, 0, 0]], "relaxed_in": "r²SCAN+rVV10", "starting_structure": "a calculated one from the Materials Project"}, "ground_state": {"method": "r²SCAN+rVV10", "program": "our DFT code", "energy_above_hull_meV_per_atom": 0, "magnetic_order_without_4f_moments": "none"}, "notes_on_the_results": {"notes": ["Part of Ho 5d lies far down, among the s bands, which pull its lower mark down to −13.2 eV, and can pull its centre too, which comes out at −3.38 eV, so neither is given as a value.", "The highest energy at which Cs 5p holds most of the states is −5.69 eV, and the next band begins 2.75 eV above that."]}, "run_times": {"this_property": ["Our DFT code, r²SCAN+rVV10 single point with density of states (10 atoms, 4×4×4 k-mesh, 9×9×9 k-mesh for the density of states): 8 s on 16 vCPUs (AMD EPYC)."]}}